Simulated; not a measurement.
{"formula": "K3PaSn2S6", "space_group": "C2/m", "property": "point defect", "of": {"defect": "K on Sn's site"}, "method": {"name": "DD-RSH-CAM supercell at one k-point, with the atoms held where r²SCAN+rVV10 left them after a search in PBEsol, and corrected for its size", "program": "VASP 6.6.1, with our DFT code for the band gap and the permittivities, and pydefect 0.10.1 for the correction"}, "notes": ["Charges from +1 to −1 were calculated, in a supercell of 48 atoms whose images lie 11.2 Å apart. There, at one mean-value k-point, away from Γ, VASP relaxed ten defect structures with PBEsol, and then, with r²SCAN+rVV10, the best at each charge that the defect held. A relaxation stops, often at its first step in the second functional, once it is predicted to gain under 4 meV more in the first or 8 meV in the second, and that gain is counted. One that runs out of steps may have up to 50 meV left. The size correction (after Kumagai and Oba) uses a static permittivity of 7 to 42 by axis.", "Only the nearest neighbours are listed, so longer bonds may be left out.", "A shallow level's depth isn't the hybrid's own, since the model takes its mass and permittivity from the study in r²SCAN.", "The remaining notes are on the crystal's structure and ground state.", "Few compounds of Pa have been made, so a missing competing phase is likelier than usual.", "The gap in r²SCAN+rVV10 is typically 20 to 30% too narrow, by our tests.", "With spin–orbit coupling a gap in r²SCAN+rVV10 is usually too narrow, so it needn't be nearer the real one than the gap without."], "caution": "Some of these results are doubtful; see the notes after them.", "structure": {"cell": {"a": 7.24, "b": 12.52, "c": 7.479, "beta": 108.74}, "sites": [["K", "2a", 0, 0, 0], ["K", "4g", 0, 0.3246, 0], ["Pa", "2d", 0, 0.5, 0.5], ["Sn", "4h", 0, 0.1653, 0.5], ["S", "4i", 0.2609, 0, 0.7071], ["S", "8j", 0.2228, 0.3454, 0.7049]], "relaxed_in": "r²SCAN+rVV10", "starting_structure": "a calculated one from the Alexandria database"}, "values": {"host_band_gap_eV": 2.65, "stable_charges": [0, -1], "transition_levels": [{"charges": "0/-1", "above_valence_band_eV": 0.02, "below_conduction_band_eV": 2.63, "kind": "shallow acceptor"}]}, "ground_state": {"method": "r²SCAN+rVV10", "program": "our DFT code", "energy_above_hull_meV_per_atom": 0, "magnetic_order": "none"}, "notes_on_the_results": {"notes": ["VASP then ran DD-RSH-CAM on two of the defect's structures and on the perfect cell, with the atoms held. Those are the states that were stable in r²SCAN or might become so, and the hybrid hasn't tested any other charge. The valence-band top is the perfect cell's highest level, moved by r²SCAN's step from its k-point to the true top, and the gap of 2.7 eV is DD-RSH-CAM's by our DFT code. These values leave out spin–orbit coupling, which narrows the ground state's gap by 0.16 eV. DD-RSH-CAM's share of exact exchange falls from 100% at short range to 16% at long range, which is the inverse of the crystal's electronic permittivity, and is half way between at 0.4 Å. Where a band edge is made of f levels, DD-RSH-CAM's gap can be far too wide. In our tests of CeO₂ and ThO₂, whose f shells are empty, it is 5.0 and 7.3 eV, where HSE06 gives 3.6 and 6.1.", "As the Fermi level rises through the gap, the defect's charge goes from 0 to −1. (0/−1) is shallow: no deeper state of its hole was found, and a hydrogen-like model with a calculated band mass of 0.9 free-electron masses binds it by roughly 0.023 eV. No positive state was found to be stable in the gap.", "Counting from the valence-band top, the study from r²SCAN+rVV10's energies, in HSE06's gap of 2.1 eV, has (0/−1) shallow, about 0.023 eV from the valence-band top by a hydrogen-like model.", "At a charge of −1, it has 6 S at 3.05 Å, where Sn had 6 S at 2.90 Å.", "In DD-RSH-CAM some of the charge is in a band at a charge of 0, so that state is left out.", "Much of the conduction-band bottom lies on Pa, whose 5f levels r²SCAN+rVV10 misplaces, so the defect's levels are less sure than usual.", "These further numbers aren't settled. A state at a charge of 0 isn't counted, since some of the charge is in a band. If it is counted, then by DD-RSH-CAM's own states, at 0 and −1, (0/−1) lies 0.31 eV above the valence-band top. The energy of so spread a hole depends on the cell. At its one k-point, the perfect crystal's highest filled level lies 0.00 eV below the valence-band top, and the hole gains up to 0.27 eV by exchange with itself."], "on_the_method": {"known_error": "This sort of defect wasn't checked systematically, but donors' levels deeper than 0.1 eV were 0.4 eV from measured ones on average, and anion vacancies' 0.2 eV."}}, "run_times": {"this_property": ["Our DFT code, r²SCAN DFPT permittivity and Born charges with their ground state (12 atoms, 84 k-points, 128-point k-mesh for the field's response in a reduced basis, 1,152-point k-mesh for the sum of the electric susceptibility): 3.5 min on 16 vCPUs (Intel Xeon).", "Our DFT code, RPA@r²SCAN dielectric matrix at one q-point with its ground state (12 atoms, 3 k-points, 1,339 empty bands, 150 eV screening cutoff): 30 s on 16 vCPUs (Intel Xeon).", "Our DFT code, DD-RSH-CAM single point (12 atoms, 60 k-points): 4.7 min on 16 vCPUs (Intel Xeon).", "Our DFT code, DD-RSH-CAM's screened stand-in single point with band energies (12 atoms, 60 k-points, bands at 4 k-points): 4.2 min on 16 vCPUs (Intel Xeon).", "Our DFT code, r²SCAN single point, 2 runs (12 atoms): 7 s (30 k-points) and 18 s (5×5×5 k-mesh) on 4 vCPUs (AMD EPYC).", "Our DFT code, r²SCAN single point with band energies, 2 runs (12 atoms, 30 k-points): 7 s (bands at 56 k-points) and 9 s (bands at 77 k-points) on 16 vCPUs (AMD EPYC).", "Our DFT code, r²SCAN single point with band energies (12 atoms, 63 k-points, bands at 4 k-points): 15 s on 4 vCPUs (AMD EPYC).", "Our DFT code, HSE06 single point with band energies (12 atoms, 60 k-points, bands at 4 k-points): 3.3 min on 16 vCPUs (Intel Xeon).", "Our DFT code, r²SCAN DFPT Γ-point phonons, permittivity and Born charges with their ground state (12 atoms, 84 k-points, 128-point k-mesh for the field's response in a reduced basis, 1,152-point k-mesh for the sum of the electric susceptibility): 14 min on 16 vCPUs (AMD EPYC).", "pydefect, finite-size charge corrections, 11 runs: 2 to 3 s each on 4 vCPUs, summing to 24 s.", "Its runs, timed or not, include those on the perfect crystal, and the semilocal search for the defect's structures."]}}